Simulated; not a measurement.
{"formula": "AlN", "space_group": "F-43m", "property": "the optical frequencies, with the atoms that move in each", "method": {"name": "lattice dynamics at Γ, starting from the crystal as relaxed in rev-vdW-DF2", "program": "VASP 6.6.1", "run_in": "rev-vdW-DF2", "as_run": ["VASP calculated the vibrations at Γ from displacements in rev-vdW-DF2, for the relaxed crystal."], "in_general": "The harmonic frequencies at the zone centre of the primitive cell are calculated in the ground state's own method and magnetic order, for a metal or an insulator. They leave out the longitudinal shift, anharmonicity and the rest of the zone, so they can't show that a crystal is stable. Against 15 or more crystals' measurements, r²SCAN's and HSE06's highest frequency was typically 2 or 3% off, more if soft. Our DFT code gives the force constants, or VASP the forces on displaced atoms, from which our own scripts take them. The scripts impose the crystal's symmetry and the acoustic sum rule, and find the modes."}, "notes": ["VASP calculated the vibrations at Γ from displacements in rev-vdW-DF2, for the relaxed crystal."], "values": {"lowest_optical_vibration_at_Γ_in_cm⁻¹": 648, "highest_vibration_at_Γ_without_the_longitudinal_shift_in_cm⁻¹": 648}, "structure": {"cell": {"a": 4.391}, "sites": [["Al", "4a", 0, 0, 0], ["N", "4c", 0.25, 0.25, 0.25]], "relaxed_in": "rev-vdW-DF2", "starting_structure": "a calculated one from the Materials Cloud three-dimensional crystals database, as copied in the data set Massive Atomic Diversity"}, "notes_on_the_results": {"notes": ["Optical vibrations at Γ in cm⁻¹: 648 (×3). Its kinetic energy is 66% N and 34% Al. In a polar crystal these are the transverse frequencies.", "Each element's frequency in cm⁻¹, if one of its atoms moved in every primitive cell, all in step, with the other atoms held, as a root mean square over sites and directions: Al 379 and N 526. That leaves out the forces between an atom and its own copies, the nearest 3.1 Å away, so an atom that moved alone could be far faster. The root mean square of all the frequencies at Γ, with the three acoustic ones as zero, is 458 cm⁻¹."]}, "run_times": {"this_calculation": ["VASP, rev-vdW-DF2 forces in one displaced cell for Γ phonons, 2 runs (2 atoms, 432 k-points): 10 to 12 s each on 16 vCPUs."]}}